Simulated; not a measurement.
{"formula": "ScPdIn2", "space_group": "Cmcm", "property": "optical response and colour of a metal", "method": {"name": "r²SCAN", "program": "dft", "known_error": "In our tests on 21 metals, its reflectance near 633 nm missed the measured one by 4 percentage points in the median, but by 19 to 28 in copper, TiN and AuAl₂, and in an earlier test by 38 in VN."}, "notes": ["The spectrum is that of independent particles, without local fields or spin–orbit coupling. The free electrons' damping isn't calculated, but taken as 0.1 eV. The transitions between bands are smeared by 0.1 eV, and their lifetimes, which would smooth peaks and dips, are left out.", "A reflectance is a flat surface's at normal incidence, and the colour is that of its mirror reflection in daylight. They and ε are means over polarisations. The film is free-standing and has that mean ε, and the sunlight is AM1.5G. The sphere is far smaller than the wavelength, and a value for a range is a mean over photon energy.", "The lowest plasmon is taken as the first energy at which ε₁ rises through zero with an ε₂ under 2, or under 5 if that zero is sharp. The strongest peak of energy loss can lie far higher. Over 8 eV ε₁ often grazes zero, so the plasmon can be many eV wide, and another zero could have counted. Its energy hasn't been tested against measurement."], "values": {"unscreened_plasma_energy_of_free_electrons_eV": 3.76, "least_unscreened_plasma_energy_over_polarisations_eV": 3.09, "polarisation_of_plasmon_and_onset": "along a", "lowest_plasmon_eV": 12.19, "interband_onset_eV": null, "reflectance_percent": {"450 nm": 48, "550 nm": 51, "633 nm": 51, "650 nm": 53}, "permittivity_at_633_nm": {"ε1": -0.91, "ε2": 17}, "interband_ε2": {"0.5 eV": 45, "0.75 eV": 34, "1 eV": 33, "1.25 eV": 30, "1.5 eV": 26, "2 eV": 16, "3 eV": 15, "5 eV": 7.5}, "plasmonic_quality_−ε1/ε2_at_633_nm": 0.05, "colour_CIELAB": {"L*": 77, "a*": -2, "b*": 2, "C*": 2}, "sunlight_absorbed_by_an_opaque_piece_percent": 43, "daylight_through_a_10_nm_film_percent": 27, "width_of_hyperbolic_range_eV": 0.0, "absorption_of_a_small_sphere_in_water_um2_per_um3": {"400 to 700 nm": 16, "700 to 1350 nm": 5.4}, "mean_interband_ε2_from_800_to_2500_nm": 32}, "structure": {"cell": {"a": 4.37, "b": 10.275, "c": 7.318}, "sites": [["Sc", "4c", 0, 0.0728, 0.25], ["Pd", "4c", 0, 0.7941, 0.25], ["In", "8f", 0, 0.3636, 0.0454]], "relaxed_in": "r²SCAN", "starting_structure": "a calculated one from the Alexandria database"}, "ground_state": {"method": "r²SCAN", "program": "dft", "energy_above_hull_meV_per_atom": 38, "magnetic_order": "none"}, "notes_on_the_results": {"notes": ["The free electrons' plasma energy is 3.76 eV (4.3 along a, 3.8 along b and 3.1 along c). The plasmon is given for light polarised along a, where the crystal conducts best. That polarisation's ε₁ first rises through zero at 0.99 eV, but with an ε₂ of 19 that is too damped to count as a plasmon. The lowest zero that is sharp, or has little loss, is the plasmon at 12.19 eV.", "For light polarised along a, the ε₂ of the transitions between bands is already over 1 at 0.3 eV, the lowest energy that is looked at, so no onset is given. A clear window, in which it stays under 1 just above the plasmon, is looked for only where the plasmon lies under 5 eV.", "At 633 nm, by axis, ε is 1.0 + 14i along a, −5.2 + 19i along b and 1.5 + 17i along c. Depending on the polarisation, it reflects 46% along a, 59% along b and 49% along c, a contrast of 13 points.", "The absorption of a small sphere of it in water has no strong, clear peak between 0.5 and 5 eV, but rises to 72 μm² per μm³ by 5 eV. The sphere's plasmon needs ε₁ near −3.5 and a small ε₂.", "From 1.86 eV to 4.44 eV, ε₁ is negative for one polarisation and positive for another, and that is the widest of several such stretches. But to count as hyperbolic it has to be larger in size than ε₂ in both, and no such range is 0.05 eV wide. Within that stretch it comes nearest at 2.21 eV, where ε is 4.4 + 15i along a, −5.6 + 18i along b and 5.0 + 18i along c.", "The remaining notes are on the crystal's structure and ground state.", "The crystal lies 38 meV per atom above another structure of this formula, one built by analogy with a form of TbPdIn₂, in space group I4mm."]}, "run_times": {"this_property": ["r²SCAN single point with independent-particle optics (8 atoms, 400 k-points, 200-point k-mesh for the optics, 124 bands, k·p interpolation between the k-points): 97 s on 4 vCPUs (AMD EPYC)."]}}